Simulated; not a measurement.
{"formula": "C8H16Cl2O4Pu", "space_group": "P-1", "property": "magnetic ground state among collinear orders", "method": {"name": "r²SCAN+rVV10", "program": "dft", "known_error": "On compounds of Ce, Yb and the actinides in our tests, it told rightly whether a magnet has a net moment or is an antiferromagnet in 29 of 41, and gave moments to 30 of 43 that have no magnetic order."}, "notes": ["The moments are spins alone, and a site's is that within a sphere whose radius is about 0.4 of its atom's shortest bond.", "A label such as O2 counts that element's sites, in the structure's order.", "The values with spin–orbit coupling rest on a further run, with no atom moved and the spins started along c. All the others leave it out. A small change in an actinide's spin doesn't show that the coupling matters little.", "A partly filled 5f shell has several states in r²SCAN, and a calculation can end in one that is up to 0.1 eV per atom above the lowest, with another gap and another ranking of the magnetic orders.", "The moments on plutonium are the spins alone, without the orbital moment, which opposes the spin and is usually as large or larger. The real moments on plutonium, and their order, may be quite different, or they may vanish.", "r²SCAN puts the filled 5f levels of plutonium too high and the empty ones too low, so the real gap may be much wider than r²SCAN's."], "caution": "Some of these results are doubtful; see the notes after them.", "values": {"magnetic_order": "ferromagnetic", "kind_of_order_is_decided_in_this_method": false, "net_moment_μB_per_formula_unit": 2.0, "magnetisation_T": 0.073, "site_moments_μB": {"Pu": 1.62, "O2": -0.1, "O4": -0.1}, "with_spin_orbit": {"sizes_of_spin_moments_μB": {"Pu": 1.49}, "net_spin_moment_μB_per_formula_unit": 1.86}, "without_it_on_the_same_k_points": {"sizes_of_spin_moments_μB": {"Pu": 1.62}, "net_spin_moment_μB_per_formula_unit": 2.0}, "list_of_orders": [{"order": "spins opposed in all of the Pu–Pu pairs at 4.59 Å, none at 6.58 Å and all at 7.06 Å", "energy_meV_per_magnetic_atom": -0.3}, {"order": "spins opposed in all of the Pu–Pu pairs at 4.59 Å, none at 6.58 Å and none at 7.06 Å", "energy_meV_per_magnetic_atom": -0.3}, {"order": "spins opposed in none of the Pu–Pu pairs at 4.59 Å, all at 6.58 Å and all at 7.06 Å", "energy_meV_per_magnetic_atom": -0.3}, {"order": "spins opposed in none of the Pu–Pu pairs at 4.59 Å, all at 6.58 Å and none at 7.06 Å", "energy_meV_per_magnetic_atom": -0.3}, {"order": "parallel spins", "energy_meV_per_magnetic_atom": 0}]}, "structure": {"cell": {"a": 6.943, "b": 9.521, "c": 10.142, "alpha": 77.58, "beta": 79.01, "gamma": 80.23}, "sites": [["Pu", "2i", 0.1128, 0.3634, 0.1929], ["H", "2i", 0.0484, 0.1511, 0.6621], ["H", "2i", 0.0442, 0.1782, 0.8307], ["H", "2i", 0.098, 0.0446, 0.0684], ["H", "2i", 0.0693, 0.6109, 0.4185], ["H", "2i", 0.2159, 0.9878, 0.2165], ["H", "2i", 0.259, 0.4765, 0.4802], ["H", "2i", 0.2514, 0.8902, 0.6022], ["H", "2i", 0.2736, 0.7953, 0.3948], ["H", "2i", 0.3127, 0.9721, 0.8643], ["H", "2i", 0.3244, 0.7724, 0.7526], ["H", "2i", 0.3439, 0.3105, 0.7345], ["H", "2i", 0.3864, 0.0577, 0.6923], ["H", "2i", 0.4297, 0.5487, 0.7253], ["H", "2i", 0.4403, 0.6637, 0.4798], ["H", "2i", 0.4586, 0.7753, 0.1768], ["H", "2i", 0.4919, 0.4581, 0.8882], ["C", "2i", 0.0735, 0.0154, 0.1802], ["C", "2i", 0.0671, 0.0969, 0.7661], ["C", "2i", 0.2273, 0.5725, 0.4022], ["C", "2i", 0.2348, 0.8726, 0.7136], ["C", "2i", 0.27, 1.0039, 0.7625], ["C", "2i", 0.3603, 0.6886, 0.3931], ["C", "2i", 0.4805, 0.5434, 0.2207], ["C", "2i", 0.4968, 0.3147, 0.7433], ["O", "2i", 0.0271, 0.8562, 0.7675], ["O", "2i", 0.0943, 0.5675, 0.7025], ["O", "2i", 0.2746, 0.5282, 0.2706], ["O", "2i", 0.3194, 0.2927, 0.0891], ["Cl", "2i", 0.1199, 0.6297, 0.0072], ["Cl", "2i", 0.2634, 0.2037, 0.4089]], "relaxed_in": "r²SCAN+rVV10", "starting_structure": "a measured one from the Crystallography Open Database"}, "ground_state": {"method": "r²SCAN+rVV10", "program": "dft", "energy_above_hull_meV_per_atom": 180}, "notes_on_the_results": {"notes": ["By their coarse meshes of k-points, the list's energies can be several meV off.", "The lowest orders that were compared lie within 1 meV per magnetic atom of each other, so in this method the crystal would order only below about 10 K, if at all, unless other pairs of spins couple more strongly.", "Its volume ends 5% smaller than in the measured structure from which it began. The calculation leaves out thermal and zero-point expansion.", "The magnetic order is undecided, since the lowest states are too close to rank with confidence. One of them has opposed spins and no net moment, and the values are for another.", "This is the lowest state found from 17 collinear starts. The list's distances and energies, per Pu, are from rougher runs with fewer k-points, on the structure relaxed from parallel spins. The differences below zero are too small for those runs to tell, and the lowest had no final run. The list leaves out further states, from −0.3 up."]}}